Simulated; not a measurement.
{"formula": "YMnNi2", "space_group": "R-3m", "property": "relaxed structure and formation energy", "method": {"name": "r²SCAN", "program": "dft", "known_error": "On magnetic metals in our tests, it missed measured formation enthalpies by 0.08 eV per atom and volumes by 2% on average. Its competing phases and elements may have used any of our builds. Put on one zero, their energies agreed within 0.13 meV per atom in nine of ten, but about one magnetic run in fifty ended in another state."}, "notes": ["A learned potential took the relaxation's first steps, and DFT finished it. No distortion of lower symmetry was looked for, except any that an order of spins or orbitals brings, so the crystal may be unstable against one.", "The hull is built from a list of measured and predicted phases of these elements, in the same method. Most of those were relaxed by a learned potential and then loosely by DFT, which in a few left the potential's cell as it was.", "In our tests the cohesive energies of 22 transition metals missed by 0.4 eV per atom on average, and a compound carries its elements' errors in proportion.", "The states at the Fermi level are averaged over about 0.1 eV.", "The formation energy is relative to hcp Y (ferromagnetic in r²SCAN, unlike the real metal; the moments lower that metal by about 40 meV per Y atom), antiferromagnetic δ-Mn (lower in r²SCAN than its usual form) and ferromagnetic fcc Ni.", "Our list of phases has no other structure of this formula, so none was compared.", "r²SCAN can give a metal moments that are too large, or that the real one lacks, and can choose the wrong order."], "caution": "Some of these results are doubtful; see the notes after them.", "values": {"formation_energy_eV_per_atom": -0.291, "energy_above_hull_meV_per_atom": 42, "cohesive_energy_eV_per_atom": 4.45, "band_gap_eV": 0.0, "states_at_fermi_level_per_eV_per_atom": 0.49, "unenhanced_sommerfeld_coefficient_mJ_per_K2_per_mol_of_atoms": 1.15, "density_g_per_cm3": 6.48, "volume_Å3_per_atom": 16.74, "magnetic_order": "antiferromagnetic", "kind_of_order_is_decided_in_this_method": true, "net_moment_μB_per_formula_unit": 0.0, "dimensions_of_bonding": 3, "is_polar": false, "nearest_neighbours_Å": {"Mn–Ni": 2.42, "Y–Ni": 2.76}, "neighbours": {"Y": "8 Ni (2 at 2.76 and 6 at 2.99 Å) and 6 Mn at 3.30 Å", "Mn": "6 Ni at 2.42 Å and 6 Y at 3.30 Å [distorted icosahedron]", "Ni": "3 Mn at 2.42 Å, 3 Ni at 2.55 Å and 4 Y (1 at 2.76 and 3 at 2.99 Å)"}, "lowest_mixture_of_other_formulas": [{"formula": "MnNi", "space_group": "Pm-3m", "share_of_atoms": 0.5, "formation_energy_eV_per_atom": -0.292, "structure_is_from": "the Materials Project"}, {"formula": "YNi", "space_group": "Pnma", "share_of_atoms": 0.5, "formation_energy_eV_per_atom": -0.374, "structure_is_from": "the Materials Project"}], "energy_above_that_mixture_meV_per_atom": 42}, "structure": {"cell": {"a": 4.111, "c": 13.73}, "sites": [["Y", "3a", 0, 0, 0], ["Mn", "3b", 0, 0, 0.5], ["Ni", "6c", 0, 0, 0.2007]], "relaxed_in": "r²SCAN", "before_relaxation": {"source": "a calculated one from the Alexandria database", "space_group": "R-3m", "cell": {"a": 4.095, "c": 13.798}, "sites": [["Y", "3a", 0, 0, 0], ["Mn", "3b", 0, 0, 0.5], ["Ni", "6c", 0, 0, 0.2015]]}}, "notes_on_the_results": {"notes": ["In its magnetic order, a distortion strains the crystal by up to 0.8% and shifts atoms by up to 0.01 Å, which is averaged out in the structure that is given."]}, "run_times": {"relaxation_and_ground_state": ["The learned potential PET-OMat, first guess at the structure, which DFT may not use (4 atoms): 11 s on 4 vCPUs (AMD EPYC).", "r²SCAN single point, 6 runs (spin-polarised): from 9 s (4 atoms, 196 k-points) to 42 s (8 atoms, 392 k-points, light settings) on 4 vCPUs (Intel Xeon), summing to 2.4 min.", "r²SCAN single point, 6 runs (spin-polarised): from 6 s (8 atoms, 350 k-points, light settings) to 48 s (8 atoms, 720 k-points) on 16 vCPUs, summing to 2.5 min.", "r²SCAN relaxation (4 atoms, 675 k-points, spin-polarised, 6 steps): 28 s on 4 vCPUs (Intel Xeon).", "r²SCAN relaxation, 2 runs (spin-polarised, 5 steps): 13 s (8 atoms, 288 k-points) and 27 s (4 atoms, 3,584 k-points) on 16 vCPUs.", "r²SCAN single point with band energies (8 atoms, 720 k-points, bands at 451 k-points, spin-polarised): 79 s on 16 vCPUs (Intel Xeon).", "Together these used 84 vCPU-minutes."]}}